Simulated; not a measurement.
{"material": "amorphous As₃₃Se₆₇", "family": "selector and phase-change alloys", "design": {"base": "Se", "second": "As", "second_percent": 33, "third": null, "third_percent": 0, "fourth": null, "fourth_percent": 0}, "nominal_atomic_percent": {"As": 33.0, "Se": 67.0}, "method": "One cell of this glass, which learned potentials quenched from the melt and DFT then relaxed. One cell's values scatter about the glass's. The melts were cooled under a load, which was chosen to bring six trial glasses near their measured densities. So fast a quench leaves more disorder than a real glass has, and the composition may really crystallise or unmix. VASP then calculated the cells in r²SCAN+rVV10 at one k-point, without spin. A cell counts as relaxed if no force is over 0.15 eV/Å. A learned potential proposes how the ions follow a strain or a field, and directions in which it slides are pinned. That can leave one cell's modulus a fifth too high. The moduli are Voigt's averages, an upper bound. Neighbours are counted within 0.4 Å of the sum of their covalent radii but not across four-membered rings, and their means are over the atoms. The mean bond length averages each kind of bond's median. The formation energy is from the elements' crystals and molecules, whose runs had their own cutoff and k-meshes, with no correction. The electrons' responses are plain r²SCAN's. The spectrum is of independent electrons on a finer mesh, with the empty bands raised by HSE06's shift. Tauc's line is fitted where α is 100,000 to 400,000 per cm. The index is at 1550 nm, from that spectrum alone. The index leaves out the defects' absorption, below the Tauc gap or under 0.25 eV in r²SCAN. A nearly gapless cell's index can be a fifth from the others'.", "check_against_measurements": {"summary": "Against measurements on chalcogenide films and glasses, this method's mean error, and its root-mean-square error in a change, were: density 3% low and 4% (32 cases, and 1 with no value); Young's modulus 14% low and 20% (32 cases); index 7% high and 11% (18 cases); dielectric constant κ 4% high and 24% (8 cases, and 2 with no value); Tauc gap 22% low and 29% (27 cases). Over amorphous materials of all sorts, they were 1% high and 2% for 50 bond lengths, and 1% high and 13% for 53 coordination numbers. Between like materials the Tauc gap did no better than predicting no change. There were too few cases to judge dielectric constant κ. No formation energy or thermal conductivity was compared.", "properties": {"density": {"bar": "met", "least_change_taken_as_resolved": "10%"}, "Young's modulus": {"bar": "missed, with an error in a change of 20%, against a bar of 13% and 44% for predicting no change", "least_change_taken_as_resolved": "22%"}, "refractive index": {"bar": "missed, with an error in a change of 11%, against a bar of 3.5% and 22% for predicting no change", "least_change_taken_as_resolved": "13%"}, "mean bond length": {"bar": "missed, with an error in a change of 2.7% among films, against a bar of 2% and 22% for predicting no change", "least_change_taken_as_resolved": "4%"}, "mean coordination number": {"bar": "missed, with an error in a change of 13% (15% among films), against a bar of 10% and 69% for predicting no change", "least_change_taken_as_resolved": "17%"}}, "failed": {"Tauc gap, between like materials": "an error in a change of 29%, against a bar of 9% and 24% for predicting no change"}}, "atoms_in_the_cell": {"As": 32, "Se": 65}, "density_g_per_cm3": 4.34, "youngs_modulus_gpa": 14.386, "mean_coordination": 2.33, "mean_bond_length_angstrom": 2.418, "formation_energy_ev_per_atom": -0.024, "bulk_modulus_gpa": 11.946, "shear_modulus_gpa": 5.536, "failures": [], "structure_from_the_learned_potential": {"cubic_cell_side_angstrom": 14.127, "positions_angstrom": {"As": [[11.046, 11.984, 7.142], [6.469, 3.526, 2.033], [12.857, 9.068, 5.513], [7.032, 2.303, 9.781], [0.572, 6.178, 10.139], [10.103, 2.298, 0.659], [4.388, 6.421, 8.679], [8.237, 11.333, 12.467], [10.091, 2.382, 11.246], [13.073, 3.351, 10.816], [13.549, 13.432, 9.381], [5.323, 7.793, 12.038], [11.865, 13.763, 2.35], [8.96, 2.239, 4.248], [7.544, 8.728, 4.984], [13.481, 2.8, 3.768], [4.992, 0.643, 13.762], [0.852, 0.901, 6.554], [0.488, 9.743, 10.699], [12.357, 11.72, 11.978], [5.376, 7.207, 1.282], [7.746, 13.556, 5.918], [4.009, 11.153, 13.941], [13.491, 6.624, 2.498], [8.861, 6.262, 7.851], [12.933, 10.573, 1.455], [10.301, 5.869, 4.726], [4.659, 13.868, 4.202], [8.336, 13.16, 9.382], [3.856, 2.838, 8.91], [9.476, 9.648, 1.712], [1.77, 4.211, 1.724]], "Se": [[0.602, 9.047, 4.219], [3.521, 6.609, 10.915], [0.448, 11.138, 12.68], [11.244, 11.719, 14.097], [7.737, 9.138, 13.296], [6.548, 2.67, 4.29], [8.879, 7.908, 11.651], [8.863, 0.882, 2.227], [12.335, 1.377, 0.781], [10.222, 4.58, 6.764], [4.356, 3.267, 11.311], [8.418, 7.799, 2.891], [7.166, 6.623, 6.155], [0.92, 4.359, 11.706], [14.0, 12.63, 2.15], [13.053, 11.491, 5.94], [7.189, 11.965, 7.614], [9.85, 12.662, 5.14], [13.7, 4.786, 0.932], [3.352, 10.925, 6.039], [13.601, 8.116, 7.774], [1.728, 11.685, 7.63], [3.126, 7.701, 0.365], [2.814, 9.777, 1.43], [9.005, 1.08, 12.996], [5.988, 3.542, 8.037], [8.749, 1.212, 8.44], [0.888, 1.176, 8.997], [5.137, 8.914, 4.397], [6.581, 12.395, 4.153], [7.475, 12.414, 0.353], [2.713, 4.793, 8.083], [12.689, 5.848, 4.69], [11.035, 6.231, 1.286], [2.924, 9.729, 10.457], [14.033, 7.755, 11.89], [11.818, 0.057, 7.885], [11.619, 8.796, 8.841], [2.852, 12.225, 4.17], [8.396, 4.022, 10.734], [9.684, 4.195, 3.059], [3.324, 13.306, 0.675], [6.059, 5.973, 13.463], [11.248, 10.381, 3.192], [3.037, 1.864, 6.064], [2.95, 11.952, 9.601], [4.587, 0.156, 6.571], [3.218, 8.22, 7.543], [11.386, 3.973, 12.507], [9.856, 8.424, 7.351], [3.859, 7.287, 5.45], [3.329, 1.28, 12.109], [6.362, 13.703, 10.698], [10.928, 8.292, 0.251], [12.703, 5.13, 9.255], [4.473, 2.473, 1.112], [12.713, 14.104, 11.56], [6.959, 7.584, 10.232], [12.271, 0.826, 4.415], [0.02, 3.101, 6.115], [5.073, 5.356, 2.811], [1.352, 1.994, 2.73], [1.58, 5.801, 3.479], [6.232, 11.367, 11.135], [5.987, 10.801, 1.192]]}}, "structure_relaxed_by_dft": {"cubic_cell_side_angstrom": 14.23, "positions_angstrom": {"As": [[11.183, 11.884, 6.687], [6.73, 3.512, 1.923], [13.112, 9.118, 5.403], [6.919, 2.33, 9.884], [0.518, 6.446, 10.572], [9.998, 2.065, 0.296], [4.194, 6.394, 8.992], [8.428, 11.316, 12.255], [10.034, 2.636, 11.141], [12.989, 3.646, 11.124], [13.356, 13.578, 9.153], [5.528, 7.898, 12.247], [12.031, 13.835, 2.007], [9.352, 1.95, 3.882], [6.994, 9.126, 5.729], [13.672, 2.849, 3.54], [5.02, 0.775, 13.987], [0.934, 0.854, 6.476], [0.526, 10.011, 10.742], [12.378, 11.946, 11.76], [5.748, 7.334, 1.334], [7.934, 13.519, 5.83], [4.153, 11.316, 14.035], [0.153, 6.215, 3.699], [8.969, 6.861, 8.122], [12.904, 10.633, 0.907], [9.931, 5.488, 4.253], [4.713, 13.864, 4.34], [8.529, 13.388, 9.477], [3.645, 2.792, 9.258], [9.329, 9.707, 2.039], [1.866, 4.445, 1.347]], "Se": [[0.681, 8.624, 3.894], [3.551, 6.837, 11.294], [0.39, 11.599, 12.549], [11.195, 11.821, 13.849], [8.411, 9.046, 13.095], [7.084, 2.793, 4.198], [8.974, 7.977, 11.106], [8.929, 0.565, 1.925], [12.327, 1.369, 0.393], [9.881, 4.631, 7.613], [4.115, 3.324, 11.615], [8.456, 8.403, 3.919], [7.139, 6.832, 6.531], [0.605, 4.696, 12.244], [14.11, 12.583, 1.648], [13.374, 11.521, 5.623], [7.782, 11.971, 7.657], [9.925, 12.629, 4.733], [14.022, 5.723, 1.36], [2.986, 10.964, 6.044], [13.93, 8.253, 7.59], [1.567, 11.841, 7.772], [3.423, 7.764, 0.488], [2.92, 9.878, 1.365], [8.94, 1.0, 12.614], [5.725, 3.521, 8.219], [8.663, 1.361, 8.488], [0.497, 1.294, 8.846], [4.831, 8.709, 4.584], [6.573, 12.284, 4.257], [7.562, 12.371, 0.014], [2.447, 4.761, 8.519], [11.529, 5.088, 6.017], [11.445, 6.993, 3.119], [2.966, 10.011, 10.586], [14.169, 8.177, 12.169], [11.637, 14.117, 7.514], [11.891, 8.992, 8.55], [2.786, 12.367, 4.19], [8.224, 4.172, 10.733], [10.462, 3.733, 2.701], [3.601, 13.402, 0.945], [6.338, 6.058, 13.621], [11.44, 10.559, 2.875], [3.167, 1.763, 6.23], [2.98, 12.183, 9.609], [4.692, 0.008, 6.711], [3.084, 8.218, 7.837], [11.163, 4.115, 12.712], [10.266, 8.447, 6.917], [3.747, 7.07, 5.846], [3.18, 1.344, 12.523], [6.387, 13.543, 10.668], [10.217, 7.589, 1.203], [12.722, 5.487, 9.618], [4.597, 2.469, 1.459], [12.462, 0.095, 11.269], [6.785, 7.528, 10.208], [12.666, 0.735, 4.065], [0.301, 3.077, 5.826], [5.796, 5.512, 2.928], [1.232, 2.191, 2.1], [2.446, 5.472, 3.46], [6.411, 11.191, 10.879], [6.181, 10.743, 0.976]]}}, "run_times": ["melt and quench on a learned NEP in LAMMPS, and an anneal on PET-MAD-S 1.6, 6 runs (97 to 103 atoms): 703 to 1,156 s each on 4 vCPUs (AMD EPYC, Intel Xeon).", "r²SCAN+rVV10 relaxation in VASP, 6 runs (97 to 103 atoms): 411 to 2,178 s each on 16 vCPUs (AMD EPYC, Intel Xeon).", "r²SCAN response to a field in VASP, 3 runs (97 to 103 atoms): 2,157 to 2,661 s each on 16 vCPUs (AMD EPYC).", "r²SCAN+rVV10 force constants in VASP, 3 runs (97 to 103 atoms): 577 to 978 s each on 16 vCPUs (AMD EPYC, Intel Xeon).", "r²SCAN+rVV10 elastic constants in VASP, 6 runs (97 to 103 atoms): 636 to 1,660 s each on 16 vCPUs (AMD EPYC, Intel Xeon).", "HSE06 levels in VASP, 4 runs (97 to 103 atoms): 193 to 288 s each on 16 vCPUs (AMD EPYC).", "r²SCAN optical spectrum in VASP, 4 runs (97 to 103 atoms): 385 to 780 s each on 16 vCPUs (AMD EPYC, Intel Xeon).", "r²SCAN response to a field in VASP, with no result: 65 s on 16 vCPUs (Intel Xeon)."]}